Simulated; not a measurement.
{"formula": "Ag4In3Sn", "space_group": "Pmm2", "property": "optical response and colour of a metal", "method": {"name": "r²SCAN", "program": "dft", "known_error": "In our tests on 21 metals, its reflectance near 633 nm missed the measured one by 4 percentage points in the median, but by 19 to 28 in copper, TiN and AuAl₂, and in an earlier test by 38 in VN."}, "notes": ["The spectrum is that of independent particles, without local fields or spin–orbit coupling. The free electrons' damping isn't calculated, but taken as 0.1 eV. The transitions between bands are smeared by 0.1 eV, and their lifetimes, which would smooth peaks and dips, are left out.", "A reflectance is a flat surface's at normal incidence, and the colour is that of its mirror reflection in daylight. They and ε are means over polarisations. The film is free-standing and has that mean ε, and the sunlight is AM1.5G. The sphere is far smaller than the wavelength, and a value for a range is a mean over photon energy.", "r²SCAN puts the filled d bands of Ag too high, so any transitions from them begin too low, in a true metal by some tenths of an eV.", "The lowest plasmon is taken as the first energy at which ε₁ rises through zero with an ε₂ under 2, or under 5 if that zero is sharp. The strongest peak of energy loss can lie far higher. Over 8 eV ε₁ often grazes zero, so the plasmon can be many eV wide, and another zero could have counted. Its energy hasn't been tested against measurement.", "The remaining notes are on the crystal's structure and ground state.", "r²SCAN puts grey tin, the reference for Sn, about 0.1 eV per atom too far below white tin, the metal (against the real difference in Mehl et al., arXiv:2010.07168). So a metal's formation energy can be about 0.1 eV too high for each Sn atom, as our fit to measured intermetallics also finds, with a wide scatter. That changes its energy above the hull only where elemental Sn is a competing phase."], "structure": {"cell": {"a": 3.546, "b": 4.53, "c": 10.615}, "sites": [["Ag", "1a", 0, 0, 0], ["Ag", "1b", 0, 0.5, 0.1635], ["Ag", "1c", 0.5, 0, 0.5009], ["Ag", "1d", 0.5, 0.5, 0.6611], ["In", "1a", 0, 0, 0.7301], ["In", "1b", 0, 0.5, 0.4299], ["In", "1c", 0.5, 0, 0.2345], ["Sn", "1d", 0.5, 0.5, 0.9299]], "relaxed_in": "r²SCAN", "starting_structure": "a guess, made by putting other elements into another crystal's structure, and relaxing or resizing it with learned potentials"}, "values": {"unscreened_plasma_energy_of_free_electrons_eV": 6.53, "least_unscreened_plasma_energy_over_polarisations_eV": 5.41, "polarisation_of_plasmon_and_onset": "along a", "lowest_plasmon_eV": 10.69, "interband_onset_eV": null, "reflectance_percent": {"450 nm": 79, "550 nm": 80, "633 nm": 79, "650 nm": 78}, "permittivity_at_633_nm": {"ε1": -26, "ε2": 24}, "interband_ε2": {"0.5 eV": 136, "0.75 eV": 80, "1 eV": 57, "1.25 eV": 37, "1.5 eV": 31, "2 eV": 22, "3 eV": 7.2, "5 eV": 2.6}, "plasmonic_quality_−ε1/ε2_at_633_nm": 1.1, "colour_CIELAB": {"L*": 92, "a*": 0, "b*": 1, "C*": 1}, "sunlight_absorbed_by_an_opaque_piece_percent": 19, "daylight_through_a_10_nm_film_percent": 17, "width_of_hyperbolic_range_eV": 0.0, "absorption_of_a_small_sphere_in_water_um2_per_um3": {"400 to 700 nm": 8.8, "700 to 1350 nm": 2.3}, "mean_interband_ε2_from_800_to_2500_nm": 62}, "ground_state": {"method": "r²SCAN", "program": "dft", "energy_above_hull_meV_per_atom": 68, "magnetic_order": "none"}, "notes_on_the_results": {"notes": ["The free electrons' plasma energy is 6.53 eV (7.2 along a, 6.8 along b and 5.4 along c). The plasmon is given for light polarised along a, where the crystal conducts best. With the transitions between bands, the lowest plasmon lies at 10.69 eV, where that polarisation's ε₁ rises through zero and ε₂, with the free electrons' part, is 0.91.", "For light polarised along a, the ε₂ of the transitions between bands is already over 1 at 0.3 eV, the lowest energy that is looked at, so no onset is given. A clear window, in which it stays under 1 just above the plasmon, is looked for only where the plasmon lies under 5 eV.", "At 633 nm, by axis, ε is −32 + 18i along a, −21 + 23i along b and −25 + 33i along c. Depending on the polarisation, it reflects 85% along a, 75% along b and 76% along c, a contrast of 10 points.", "The absorption of a small sphere of it in water has no strong, clear peak between 0.5 and 5 eV, but rises to 213 μm² per μm³ by 5 eV. The sphere's plasmon needs ε₁ near −3.5 and a small ε₂."]}, "run_times": {"this_property": ["r²SCAN single point with independent-particle optics (8 atoms, 336 k-points, 168-point k-mesh for the optics, 117 bands, k·p interpolation between the k-points): 97 s on 4 vCPUs (AMD EPYC)."]}}